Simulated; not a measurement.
{"formula": "Ba3SrAu2", "space_group": "C2/m", "property": "magnetic ground state among collinear orders", "method": {"name": "r²SCAN+rVV10", "program": "dft", "known_error": "On metals with no moment on V to Ni or in an f shell in our tests, it told rightly whether a magnet has a net moment or is an antiferromagnet in 4 of 7, gave moments to 7 of 18 that have no magnetic order, and made weak magnets' moments several times too large. Its competing phases and elements may have used any of our builds. Put on one zero, their energies agreed within 0.13 meV per atom in nine of ten, but about one magnetic run in fifty ended in another state."}, "notes": ["The values with spin–orbit coupling rest on a further run, with no atom moved and the spins started along c. All the others leave it out.", "The polarisation is averaged over about 0.1 eV."], "caution": "Some of these results are doubtful; see the notes after them.", "structure": {"cell": {"a": 20.11, "b": 4.652, "c": 14.93, "beta": 127.53}, "sites": [["Ba", "4i", 0.0591, 0, 0.1892], ["Ba", "4i", 0.1863, 0, 0.559], ["Ba", "4i", 0.3089, 0, 0.9402], ["Sr", "4i", 0.442, 0, 0.3088], ["Au", "4i", 0.123, 0, 0.8684], ["Au", "4i", 0.3758, 0, 0.6257]], "relaxed_in": "r²SCAN+rVV10", "starting_structure": "a calculated one from the Alexandria database"}, "values": {"magnetic_order": "ferromagnetic", "kind_of_order_is_decided_in_this_method": false, "net_moment_μB_per_formula_unit": 0.27, "magnetisation_T": 0.011, "spin_polarisation_at_fermi_level_percent": 3, "with_spin_orbit": {"net_spin_moment_μB_per_formula_unit": 0.31}, "without_it_on_the_same_k_points": {"net_spin_moment_μB_per_formula_unit": 0.36}, "list_of_orders": [{"order": "parallel spins", "energy_meV_per_magnetic_atom": -6.4}, {"order": "no moments", "energy_meV_per_magnetic_atom": 0}]}, "ground_state": {"method": "r²SCAN+rVV10", "program": "dft", "energy_above_hull_meV_per_atom": 30}, "notes_on_the_results": {"notes": ["By their coarse meshes of k-points, the list's energies can be several meV off.", "The magnetic order is undecided, since no order with opposed spins was tried. The values are for parallel spins. The moment lies between the atoms. DFT often gives a metal weak moments that the real one lacks, so this one's may not be real.", "This is the lowest state found from two collinear starts. The list's distances and energies, per Ba, are from rougher runs with fewer k-points, on the structure relaxed from parallel spins. With the two compared states relaxed and with the full k-points, the best other state lies 8.9 meV per Ba higher. Most of the moment lies outside the spheres of the atoms that count as magnetic, so these energies aren't couplings between those atoms' spins.", "Its states at the Fermi level have no value with spin–orbit coupling, since the ground state and the further runs with it and without it don't all have the same net moment, which may or may not be the coupling's doing."]}}